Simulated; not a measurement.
{"formula": "LaYIr4", "space_group": "F-43m", "property": "Bader charges", "method": {"name": "r²SCAN, with Bader's analysis of the density", "program": "our DFT code", "known_error": "In our tests on over 100 crystals, our DFT code's and VASP's mean charges of an element differed by 0.01 e in the median, and by about 0.3 e at most, in perchlorates, where our DFT code's match a calculation with all the electrons."}, "notes": ["A Bader charge is not an oxidation state: in a salt it's usually smaller, and in an alloy it also counts how the atoms share the space.", "Our own script averages the atoms' charges, and gives any maximum of the density on a bond between two like atoms of a non-metal or metalloid to those atoms.", "Electrons between the atoms, as in an electride, count as an atom's unless the density has a maximum there.", "The values leave out spin–orbit coupling."], "caution": "The crystal's structure or ground state is in some doubt; see the notes after the results.", "values": {"mean_charges_e": {"La": 1.45, "Y": 1.76, "Ir": -0.8}, "mean_basin_volumes_Å3": {"La": 18.6, "Y": 14.1, "Ir": 19.6}}, "structure": {"cell": {"a": 7.626}, "sites": [["La", "4a", 0, 0, 0], ["Y", "4c", 0.25, 0.25, 0.25], ["Ir", "16e", 0.6247, 0.6247, 0.6247]], "relaxed_in": "r²SCAN", "starting_structure": "a calculated one from the Alexandria database"}, "ground_state": {"method": "r²SCAN", "program": "our DFT code", "energy_above_hull_meV_per_atom": 28, "magnetic_order": "none"}, "notes_on_the_results": {"notes": ["The remaining notes are on the crystal's structure and ground state.", "Spin–orbit coupling takes the ground state's density of states at the Fermi level from 0.40 to 0.68 per eV per atom. So large a change may come from a sharp peak, and is then unreliable."]}, "run_times": {"this_property": ["Our DFT code, r²SCAN single point with Bader charges (6 atoms, 9×9×9 k-mesh): 11 s on 4 vCPUs (AMD EPYC)."]}}